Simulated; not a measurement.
{"formula": "Sb2Te2Se", "space_group": "R-3m", "property": "relaxed structure and ground state", "method": {"name": "vdW-DF-cx", "program": "VASP 6.6.1", "in_general": "The crystal is relaxed with density functional theory in VASP, a plane-wave PAW code, using vdW-DF-cx, a nonlocal van der Waals functional, with spin. DFT starts from a learned potential's guess (PET-MAD or PET-OMat) where that lies near the starting structure, and from the starting structure too where the guess goes far. A few collinear magnetic orders are tried wherever a moment survives, and the relaxation keeps the starting symmetry unless such an order lowers it. All this is at 0 K, for perfectly ordered crystals, without zero-point energy, spin–orbit coupling or a Hubbard U. VASP gives the energies, forces and stresses, and our own optimiser moves the atoms and the cell, with the stress corrected for the finite cutoff."}, "structure": {"cell": {"a": 4.2, "c": 29.526}, "sites": [["Sb", "6c", 0, 0, 0.3934], ["Te", "6c", 0, 0, 0.214], ["Se", "3a", 0, 0, 0]], "relaxed_in": "vdW-DF-cx", "starting_structure": "a measured one from the Crystallography Open Database", "before_relaxation": {"space_group": "R-3m", "cell": {"a": 4.188, "c": 29.937}, "sites": [["Sb", "6c", 0, 0, 0.3942], ["Te", "6c", 0, 0, 0.2146], ["Se", "3a", 0, 0, 0]]}}, "values": {"volume_Å3_per_atom": 30.07, "density_g_per_cm3": 6.38, "formation_energy_eV_per_atom": -0.181, "band_gap_eV": 0.0, "magnetic_order": "none"}, "measured": ["Measured at 302 K: a = 4.188 Å and c = 29.937 Å (Anderson and Krause, Acta Crystallographica B, 1974; COD 9007591). The relaxed volume is 0.8% smaller. In the measured cell, the relaxed fractional coordinates put every atom within 0.03 Å of its measured place."], "notes_on_the_results": {"notes": ["Relaxed Sb₂Te₂Se: space group R-3m, 5 atoms in the primitive cell, 30.07 Å³ per atom, 6.38 g/cm³", "Neighbours: Sb has 3 Te at 2.99 Å and 3 Se at 3.00 Å [SbTe₃Se₃ octahedron]. Te has 3 Sb at 2.99 Å. Se has 6 Sb at 3.00 Å.", "The strongest bonds, judged by their lengths, form layers, and the shortest contact between those is Te–Te at 3.70 Å.", "DFT ends in this structure both from the starting structure and from a learned potential's guess.", "Formation energy: −0.181 eV per atom, from rhombohedral Sb (space group R-3m), trigonal Te (space group P3_121) and trigonal Se (space group P3_121).", "Magnetism: no moments survive from a start with parallel spins.", "Band gap (vdW-DF-cx): none, or under 0.05 eV, as the valence and conduction bands touch or nearly do. They are at most 0.01 eV apart, and the search goes no further. The density of states at the Fermi level, averaged over about 0.1 eV, is under 0.02 per eV per atom."]}, "run_times": {"this_calculation": ["VASP, vdW-DF-cx single point, 2 runs (5 atoms, 49 k-points, spin-polarised, light settings): 20 s each on 16 vCPUs (AMD EPYC).", "The learned potential PET-OMat, finite-difference Hessian to precondition DFT's relaxation, 5 runs (5 atoms): 9 to 10 s each on 4 vCPUs (AMD EPYC), summing to 46 s.", "VASP, vdW-DF-cx relaxation, 5 runs (5 atoms): from 59 s (50 k-points, 4 steps) to 2.1 min (100 k-points, 6 steps) on 16 vCPUs (AMD EPYC), summing to 8.1 min.", "VASP, vdW-DF-cx single point with band energies, 2 runs (5 atoms, 144 k-points): 33 s (bands at 13 k-points) and 2.9 min (bands at 581 k-points) on 16 vCPUs (AMD EPYC).", "Together these used 3.3 vCPU-hours."]}}